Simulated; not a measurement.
{"formula": "Li2Pd3B", "space_group": "P4_332", "property": "relaxed structure and ground state", "method": {"name": "RPBE", "program": "dft", "in_general": "The crystal is relaxed with density functional theory in a plane-wave PAW code, using RPBE, a GGA functional, with spin. DFT starts from a learned potential's guess (PET-MAD or PET-OMat) where that lies near the starting structure, and from the starting structure too where the guess goes far. A few collinear magnetic orders are tried wherever a moment survives, and the relaxation keeps the starting symmetry unless such an order lowers it. All this is at 0 K, for perfectly ordered crystals, without zero-point energy, spin–orbit coupling, a Hubbard U or long-range dispersion forces."}, "values": {"volume_Å3_per_atom": 13.56, "density_g_per_cm3": 7.02, "formation_energy_eV_per_atom": -0.456, "band_gap_eV": 0.0, "magnetic_order": "none"}, "structure": {"cell": {"a": 6.879}, "sites": [["Li", "8c", 0.4448, 0.4448, 0.4448], ["Pd", "12d", 0.125, 0.6953, 0.5547], ["B", "4a", 0.125, 0.125, 0.125]], "relaxed_in": "RPBE", "starting_structure": "a measured one from the Crystallography Open Database", "before_relaxation": {"space_group": "P4_332", "cell": {"a": 6.753}, "sites": [["Li", "8c", 0.4428, 0.4428, 0.4428], ["Pd", "12d", 0.125, 0.6958, 0.5542], ["B", "4a", 0.125, 0.125, 0.125]]}}, "measured": ["Measured at an unlisted temperature: a = 6.753 Å (Eibenstein and Jung, Journal of Solid State Chemistry, 1997; COD 1511224). The relaxed volume is 5.7% larger. In the measured cell, the relaxed fractional coordinates put every atom within 0.03 Å of its measured place."], "notes_on_the_results": {"notes": ["Relaxed Li₂Pd₃B: space group P4_332, 24 atoms in the primitive cell, 13.56 Å³ per atom, 7.02 g/cm³", "Neighbours: Li has 3 Li at 2.61 Å and 9 Pd (3 at 2.77 and 6 at 2.89 Å). Pd has 2 B at 2.17 Å (152° apart), 6 Li (2 at 2.77 and 4 at 2.89 Å) and 6 Pd (4 at 2.84 and 2 at 3.03 Å). B has 6 Pd at 2.17 Å.", "Formation energy: −0.456 eV per atom, from bcc Li (space group Im-3m), fcc Pd (space group Fm-3m, ferromagnetic in RPBE, unlike the real metal) and α-rhombohedral B (space group R-3m).", "Magnetism: no moments. No lower state came from starting with parallel spins.", "Band gap (RPBE): none, so it is a metal. The density of states at the Fermi level, averaged over about 0.1 eV, is 0.37 per eV per atom."]}, "run_times": {"this_calculation": ["RPBE single point, 5 runs (24 atoms): from 10 s (5×5×5 k-mesh, light settings) to 23 s (7×7×7 k-mesh) on 4 vCPUs (AMD EPYC), summing to 82 s.", "RPBE relaxation (24 atoms, 128 k-points, 6 steps): 15 s on 16 vCPUs (AMD EPYC).", "RPBE single point with band energies (24 atoms, 128 k-points, bands at 48 k-points): 12 s on 16 vCPUs (AMD EPYC).", "Together these used 13 vCPU-minutes."]}}